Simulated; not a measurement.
{"title": "Diffusion of In through hexagonal MoC, by Mo vacancies", "series": ["Guests in hexagonal MoC, on the Mo site", "In in conducting carbides, on a metal's site"], "method": "Plane-wave PAW DFT in our DFT code, in a neutral periodic cell of the ideal crystal, of fixed size, at 0 K, with no zero-point energy or spin–orbit coupling. The learned potential PET-OMat-S 1.0 proposed starting structures, and gives none of the values. r²SCAN relaxed them with quicker settings: a 2×2×2 k-mesh, a smearing of 0.2 eV, coarser grids, larger cores for a host's late metals, and plane waves that fade out around 390 eV. r²SCAN's energies are single points at those structures, on a 6×6×6 mesh (interpolated from a coarser one) with that cutoff at 450 eV and a search for lower electronic and magnetic states, and are extrapolated from a smearing of 0.1 eV to none. PBEsol, RPBE and optB86b-vdW gave single points on the coarse mesh, with spin only where r²SCAN has moments and with those structures stretched to each one's own lattice, and take r²SCAN's correction for the mesh.", "search": "The potential found 27 forms and tried 128 paths between them. r²SCAN then made 23 relaxations, screened the saddles that could matter by single points, and made 19 climbing-image elastic bands, from bent starts. No saddle's vibrations were calculated. The search allows one vacancy, within 5.1 Å of the guest, and at most one host atom on a wrong site, so it leaves out clusters of vacancies. This is diffusion through the perfect lattice, while in a real film grain boundaries are often much faster.", "definitions": "The migration barrier is the highest saddle of the lowest path found on which the guest can travel without end, over the defect's lowest form. The pair has to travel as a whole, so the vacancy must also get round the guest, or leave it and come back. A binding energy is positive where the two attract. The activation energies are the highest saddle over the lone guest on its site, with and without the cost of making the vacancy, and hold at low temperature while few guests are paired. But where a vacancy costs less than the binding energy, most guests on these sites are paired in equilibrium, so the one with equilibrium vacancies counts from the pair, and equals the migration barrier. Clusters aren't allowed for. A guest that prefers another sort of site has to pay that difference too. A removed host atom goes to a reservoir at either of two limits. Each is where the host meets that pure element (body-centred cubic Mo; diamond) or, if that comes first, where the other element's vacancies cost nothing. Each method has its own limits, which are named as in r²SCAN. These are outer bounds, which ignore antisites, the host's other compounds and any that the guest would form. A relaxation volume is by how much the defect would swell the crystal at a fixed shape (which the bulk modulus also assumes), and directions are on the conventional cell's three axes.", "known_errors": "Against measurements, the main method's activation energies with equilibrium vacancies, taken at a pure element's chemical potential or midway between the two and not at these records' narrower limits, were 51% off on average (2.25 eV, and at worst 101% too high, for Mo in MoSi₂) for 10 cases in TiC, ZrC, NbC, NiAl, MoSi₂, TiSi₂, CoSi₂ and TiN, and 9 were too high. That misses our mark for the values. The other functionals erred alike. The cell's size and the search's limits explain a part. The rest, which wasn't tested, is probably that real samples are off stoichiometry, and diffuse by clusters of defects or along boundaries. So diffusion in a real film may be many decades faster. The barrier wasn't checked apart from the other terms. In tests, a final mesh 1.6 times as dense moved 9 barriers by 0.01 eV on average (0.4% of their size, and 0.03 eV at most), and 21 vacancies' formation energies by 0.03 eV on average (1.4% of their size, and 0.13 eV at most). Cells of twice the size moved 14 barriers by 0.09 eV on average (3.0% of their size, and 0.39 eV at most), and 12 vacancies' formation energies by 0.07 eV on average (2.3% of their size, and 0.29 eV at most). VASP in our DFT code's place moved 7 barriers by 0.01 eV on average (0.3% of their size, and 0.02 eV at most), and 4 vacancies' formation energies by 0.01 eV on average (0.3% of their size, and 0.02 eV at most). The search can miss a lower path or form. Of 53 routes that a test searched again, twice as hard and with other potentials, 4 ended with a saddle or a resting form over 0.1 eV lower, and 2 with one that much higher, by up to 23% of the barrier. Binding energies are less sure in proportion. The denser mesh moved 7 of them by 0.03 eV on average (9% of their size, and 0.06 eV at most), and the larger cells moved 10 by 0.04 eV (10%, and 0.14 eV at most).", "doubts": ["Some of these results are doubtful; see the notes after them."], "host": {"name": "hexagonal MoC", "structure": "WC type", "space_group": "P-6m2 (187)", "r²SCAN lattice constants, Å": [2.912, 2.912, 2.817], "r²SCAN bulk modulus, GPa": 365, "supercell": "128 sites, at least 11.27 Å from their images", "formation energy, eV per atom": {"r²SCAN": -0.21, "PBEsol": -0.23, "RPBE": -0.18, "optB86b-vdW": -0.23}, "r²SCAN mean Bader charges, e": {"Mo": 1.34, "C": -1.34}, "r²SCAN chemical potentials, in eV from the pure elements'": {"Mo-rich": {"Mo": 0.0, "C": -0.43}, "C-rich": {"Mo": -0.43, "C": 0.0}}}, "values": {"migration barrier, eV": {"r²SCAN": 3.52, "PBEsol": 4.06, "RPBE": 3.64, "optB86b-vdW": 3.75}, "vacancy's formation energy, eV": {"against pure Mo": {"r²SCAN": 5.99, "PBEsol": 6.28, "RPBE": 5.59, "optB86b-vdW": 6.09}, "Mo-rich": {"r²SCAN": 5.99, "PBEsol": 6.28, "RPBE": 5.59, "optB86b-vdW": 6.09}, "C-rich": {"r²SCAN": 5.56, "PBEsol": 5.83, "RPBE": 5.22, "optB86b-vdW": 5.64}}, "activation energy with equilibrium vacancies, eV": {"Mo-rich": {"r²SCAN": 8.67, "PBEsol": 9.19, "RPBE": 8.23, "optB86b-vdW": 8.88}, "C-rich": {"r²SCAN": 8.24, "PBEsol": 8.74, "RPBE": 7.87, "optB86b-vdW": 8.43}}, "binding energy of the lowest pair, eV": {"r²SCAN": 0.84, "PBEsol": 1.16, "RPBE": 0.99, "optB86b-vdW": 0.95}, "activation energy at a fixed concentration of vacancies, eV": {"r²SCAN": 2.67, "PBEsol": 2.91, "RPBE": 2.65, "optB86b-vdW": 2.8}, "r²SCAN binding energy of a pair 5.04 Å apart, partly with the quicker settings, eV": -0.04, "the path's highest hop that moves the guest": {"in which": "the guest moves 2.76 Å", "its top over the lowest pair, eV": {"r²SCAN": 1.7, "PBEsol": 2.15, "RPBE": 1.85, "optB86b-vdW": 1.89}}, "directions": "That barrier is for travel within the (0 0 1) plane or any equivalent. A vacancy that goes further than 5.1 Å from the guest wasn't tried, and might open more directions at that barrier.", "migration barrier in all three dimensions (an upper bound), eV": {"r²SCAN": 3.69, "PBEsol": 4.15, "RPBE": 3.65, "optB86b-vdW": 3.85}, "agreement": "r²SCAN, PBEsol, RPBE and optB86b-vdW put the migration barrier from 3.52 to 4.06 eV, a spread of 15% of r²SCAN's value."}, "rates": {"about": "Each is log₁₀ of a rate in s⁻¹, as ν exp(−E/kT) with that functional's energy. ν is 4.5 THz, the frequency in a sine-shaped well of the limiting hop's r²SCAN height, length and mass. That leaves out the entropy and the number of equivalent hops, which can add two or more decades, and an error of 0.1 eV is 0.75 decades at 400 °C.", "one pair's passages over the highest saddle": {"100 °C": {"r²SCAN": -34.9, "PBEsol": -42.2, "RPBE": -36.5, "optB86b-vdW": -38.0}, "400 °C": {"r²SCAN": -13.7, "PBEsol": -17.8, "RPBE": -14.6, "optB86b-vdW": -15.4}, "800 °C": {"r²SCAN": -3.9, "PBEsol": -6.4, "RPBE": -4.4, "optB86b-vdW": -4.9}}}, "the lowest form, in r²SCAN": {"form": "The guest is on a site of Mo, 0.15 Å from its centre. Empty or shared sites: C (2.1 Å from the guest), C (2.1 Å from the guest), Mo (2.8 Å from the guest). An atom of C (3.1 Å from the guest) lies off the sites, 1.5 Å from an atom of C. An atom of C (3.5 Å from the guest) lies off the sites, 1.52 Å from an atom of C.", "guest's nearest atoms' distances, Å": {"C": [2.34, 2.37, 2.38, 2.4], "Mo": [2.75, 2.82, 2.83, 2.92, 2.92]}, "guest's Bader charge, e": 0.74, "guest's Bader volume, Å³": 15.7, "guest's moment, μB": 0.0, "relaxation volume, Å³": 0.1, "atoms around the guest (x y z from it, Å)": "C -1.64 -0.81 -1.45; C -1.66 -0.81 1.49; C -0.13 1.86 -1.48; C -0.14 1.86 1.51; Mo 2.75 -0.07 0.04; Mo -0.13 0.09 -2.81; Mo -0.15 0.11 2.83; Mo -1.58 -2.45 0.04; Mo 1.33 2.60 0.01; Mo -3.05 0.08 0.01; Mo -1.58 2.62 0.01; C 2.03 -2.25 0.48; C 1.45 -3.10 -0.63; C 0.08 -3.24 -1.29"}, "the highest saddle, in r²SCAN": {"on a hop in which": "an atom of Mo moves 2.84 Å", "that atom's nearest atoms' distances, Å": {"C": [1.96, 1.96, 2.41, 2.42, 2.47, 2.47], "Mo": [2.44]}, "guest's nearest atoms' distances, Å": {"C": [2.28, 2.28, 2.36, 2.36, 2.39, 2.39], "Mo": [2.8, 2.8, 2.84, 2.93]}, "guest's Bader charge, e": 1.2, "guest's Bader volume, Å³": 12.4, "guest's moment, μB": 0.0, "relaxation volume, Å³": 5.5, "atoms around the guest (x y z from it, Å)": "C -1.51 -0.73 1.55; C -1.51 -0.73 -1.55; C 1.65 -0.83 1.47; C 1.65 -0.83 -1.47; C 0.05 1.87 1.48; C 0.05 1.87 -1.49; Mo 0.06 0.08 2.80; Mo 0.06 0.08 -2.80; Mo -2.84 0.06 0.00; Mo 1.60 -2.46 0.00; Mo 1.49 2.58 0.00; Mo -1.42 2.62 0.00; Mo 3.02 0.08 0.00"}, "path": {"about": "Energies here are r²SCAN's with the quicker settings, over form A, which is the lowest with the final ones. These hops can be repeated without end, and each round advances the guest by 2.52 Å along [1 -1 0] on average.", "forms": {"A": {"energy, eV": 0.0, "form": "The guest is on a site of Mo, 0.15 Å from its centre. Empty or shared sites: C (2.1 Å from the guest), C (2.1 Å from the guest), Mo (2.8 Å from the guest). An atom of C (3.1 Å from the guest) lies off the sites, 1.5 Å from an atom of C. An atom of C (3.5 Å from the guest) lies off the sites, 1.52 Å from an atom of C."}, "B": {"energy, eV": 0.77, "form": "The guest is on a site of Mo, 0.16 Å from its centre. Empty or shared sites: C (2.1 Å from the guest), Mo (2.8 Å from the guest). An atom of C (3.3 Å from the guest) lies off the sites, 1.44 Å from an atom of C."}, "C": {"energy, eV": 0.36, "form": "The guest is on a site of Mo, 0.08 Å from its centre. Empty site: Mo (2.8 Å from the guest)."}, "D": {"energy, eV": 0.9, "form": "The guest is on a site of Mo, 0.0 Å from its centre. Empty site: Mo (5.0 Å from the guest)."}}, "hops": [{"from": "A", "to": "B", "in which": "an atom of C moves 1.88 Å and an atom of C moves 1.8 Å", "top, eV": 2.43}, {"from": "B", "to": "C", "in which": "an atom of C moves 1.54 Å", "top, eV": 1.45}, {"from": "C", "to": "D", "in which": "an atom of Mo moves 2.84 Å", "top, eV": 3.56}, {"from": "D", "to": "C", "in which": "an atom of Mo moves 2.84 Å", "top, eV": 3.56}, {"from": "C", "to": "C", "in which": "an atom of Mo moves 2.84 Å", "top, eV": 3.09}, {"from": "C", "to": "C", "in which": "the guest moves 2.76 Å", "top, eV": 1.73}, {"from": "C", "to": "B", "in which": "an atom of C moves 1.54 Å", "top, eV": 1.45}, {"from": "B", "to": "A", "in which": "an atom of C moves 1.88 Å and an atom of C moves 1.8 Å", "top, eV": 2.43}]}, "notes_on_the_results": {"doubts": ["The host's atoms are arranged otherwise in the lowest pair than round the lone vacancy. The other methods take r²SCAN's choice for each, which may itself make their binding energies differ."]}, "run_times": ["r²SCAN relaxation of the perfect supercell, in our DFT code (128 atoms): 54 s on 16 vCPUs (AMD EPYC).", "r²SCAN single points at the full cutoff, on the fine mesh with a search for lower electronic states, and on the coarse mesh, in our DFT code, 2 runs (127 to 128 atoms): 450 to 935 s each on 16 vCPUs (AMD EPYC, Intel Xeon).", "single points in PBEsol, RPBE, optB86b-vdW, in our DFT code, 2 runs (127 to 128 atoms): 96 to 112 s each on 8 vCPUs (AMD EPYC).", "relaxations of a reference crystal or molecule in each functional, in our DFT code, 8 runs (1 to 8 atoms): 5 to 18 s each on 8 vCPUs (AMD EPYC).", "a search for forms and paths with the learned potential PET-OMat-S 1.0, which only proposes structures (127 atoms): 1,387 s on 8 vCPUs (Intel Xeon).", "a stretch of the search for the lowest path, which is many r²SCAN relaxations and elastic bands, in our DFT code (127 atoms): 469 s on one H100.", "r²SCAN single points at the full cutoff, on the fine mesh with a search for lower electronic states, and on the coarse mesh, in our DFT code, 7 runs (127 to 128 atoms): 29 to 36 s each on one H100.", "single points in PBEsol, RPBE, optB86b-vdW, in our DFT code, 2 runs (127 to 128 atoms): 12 to 29 s each on one H100.", "a search for single sites' forms with the learned potential PET-OMat-S 1.0, which only proposes structures, 2 runs (127 to 128 atoms): 48 to 419 s each on 4 vCPUs (AMD EPYC, Intel Xeon).", "r²SCAN relaxations of one site, in our DFT code, 2 runs (127 to 128 atoms): 85 to 503 s each on 8 vCPUs (AMD EPYC, AMD EPYC 9755)."]}